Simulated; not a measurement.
{"formula": "La2RhAuC", "space_group": "P4/mmm", "property": "optical response and colour of a metal", "method": {"name": "r²SCAN", "program": "dft", "known_error": "In our tests on 21 metals, its reflectance near 633 nm missed the measured one by 4 percentage points in the median, but by 19 to 28 in copper, TiN and AuAl₂, and in an earlier test by 38 in VN."}, "notes": ["The spectrum is that of independent particles, without local fields or spin–orbit coupling. The free electrons' damping isn't calculated, but taken as 0.1 eV. The transitions between bands are smeared by 0.1 eV, and their lifetimes, which would smooth peaks and dips, are left out.", "A reflectance is a flat surface's at normal incidence, and the colour is that of its mirror reflection in daylight. They and ε are means over polarisations. The film is free-standing and has that mean ε, and the sunlight is AM1.5G. The sphere is far smaller than the wavelength, and a value for a range is a mean over photon energy.", "r²SCAN puts the filled d bands of Au too high, so any transitions from them begin too low, in a true metal by some tenths of an eV. r²SCAN misplaces the f levels of La, so the transitions from or to them are unreliable.", "The lowest plasmon is taken as the first energy at which ε₁ rises through zero with an ε₂ under 2, or under 5 if that zero is sharp. The strongest peak of energy loss can lie far higher."], "values": {"unscreened_plasma_energy_of_free_electrons_eV": 4.25, "least_unscreened_plasma_energy_over_polarisations_eV": 4.07, "polarisation_of_plasmon_and_onset": "along c", "lowest_plasmon_eV": 7.9, "interband_onset_eV": null, "reflectance_percent": {"450 nm": 49, "550 nm": 57, "633 nm": 52, "650 nm": 51}, "permittivity_at_633_nm": {"ε1": 0.65, "ε2": 17}, "interband_ε2": {"0.5 eV": 40, "0.75 eV": 19, "1 eV": 18, "1.25 eV": 22, "1.5 eV": 19, "2 eV": 18, "3 eV": 6.1, "5 eV": 7.6}, "colour_CIELAB": {"L*": 79, "a*": -4, "b*": 8, "C*": 8}, "sunlight_absorbed_by_an_opaque_piece_percent": 46, "daylight_through_a_10_nm_film_percent": 31, "width_of_hyperbolic_range_eV": 0.0, "absorption_of_a_small_sphere_in_water_um2_per_um3": {"400 to 700 nm": 25, "700 to 1350 nm": 7.1}, "mean_interband_ε2_from_800_to_2500_nm": 21}, "structure": {"cell": {"a": 5.357, "c": 3.87}, "sites": [["La", "2e", 0, 0.5, 0.5], ["Rh", "1a", 0, 0, 0], ["Au", "1c", 0.5, 0.5, 0], ["C", "1b", 0, 0, 0.5]], "relaxed_in": "r²SCAN", "starting_structure": "a calculated one from the Alexandria database"}, "ground_state": {"method": "r²SCAN", "program": "dft", "energy_above_hull_meV_per_atom": 67, "magnetic_order": "none"}, "notes_on_the_results": {"notes": ["The free electrons' plasma energy is 4.25 eV (4.1 across c and 4.6 along c). The plasmon is given for light polarised along c, where the crystal conducts best. That polarisation's ε₁ first rises through zero at 3.20 eV, but with an ε₂ of 4.0 that is too damped to count as a plasmon. With such a loss a zero counts only if its width is under a fifth of its energy, and this one's width is 0.75 eV. The lowest zero that is sharp, or has little loss, is the plasmon at 7.90 eV. By axis, the lowest plasmons are: none under 8 eV (a zero at 0.96 eV is too damped) across c and 7.90 eV (a zero at 3.20 eV is too damped) along c.", "Up to 8 eV, the mean ε₂ of the transitions between bands has local peaks of 23 at 1.3 eV, 9.9 at 4.5 eV and 7.6 at 6.1 eV. For light polarised along c, the ε₂ of the transitions between bands is already over 1 at 0.3 eV, the lowest energy that is looked at, so no onset is given. A clear window, in which it stays under 1 just above the plasmon, is looked for only where the plasmon lies under 5 eV.", "At 633 nm, by axis, ε is 5.7 + 16i across c and −9.5 + 20i along c. Depending on the polarisation, it reflects 46% across c and 64% along c, a contrast of 18 points.", "Between 0.5 and 5 eV, a small sphere of it in water absorbs with its most prominent peak at 2.98 eV, where its cross-section for each volume is 50 μm² per μm³ and ε is −2.6 + 3.8i for the polarisation that absorbs most. The sphere's plasmon needs ε₁ near −3.5 and a small ε₂.", "From 4.98 eV to 5.89 eV, ε₁ is negative for one polarisation and positive for another, and that is the widest of several such stretches. But to count as hyperbolic it has to be larger in size than ε₂ in both, and no such range is 0.05 eV wide. Within that stretch it comes nearest at 5.68 eV, where ε is 1.7 + 6.1i across c and −0.56 + 6.7i along c."]}, "run_times": {"this_property": ["r²SCAN single point with independent-particle optics (5 atoms, 504 k-points, 252-point k-mesh for the optics, 94 bands, k·p interpolation between the k-points): 57 s on 4 vCPUs (Intel Xeon)."]}}